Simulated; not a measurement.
{"formula": "Cs4PbU3O12", "space_group": "Im-3m", "property": "refractive index and optical absorption", "method": {"name": "r²SCAN by independent particles, moved to HSE06's gap, without excitons, local fields, phonons or spin–orbit coupling", "program": "dft", "known_error": "In our tests on 54 crystals with direct gaps over 1.2 eV, it missed the refractive index measured below the gap by 3% on average, while Abbe numbers were about a quarter too high, and absorption near the edge was often only half the measured."}, "notes": ["The onsets share the error of HSE06's gap. In our three tests on gaps that end in an empty f level, HSE06 without spin–orbit coupling lay 0 to 1.1 eV above the measured optical gap.", "The remaining notes are on the crystal's structure and ground state.", "Where empty 5f levels set the gap, that in r²SCAN can be far narrower than a hybrid functional's, and we haven't tested it against measurement.", "With spin–orbit coupling a gap in r²SCAN is usually too narrow, so it needn't be nearer the real one than the gap without."], "caution": "Some of these results are doubtful; see the notes after them.", "structure": {"cell": {"a": 8.914}, "sites": [["Cs", "8c", 0.25, 0.25, 0.25], ["Pb", "2a", 0, 0, 0], ["U", "6b", 0, 0.5, 0.5], ["O", "12d", 0.25, 0, 0.5], ["O", "12e", 0.284, 0, 0]], "relaxed_in": "r²SCAN", "starting_structure": "a calculated one from the Alexandria database"}, "values": {"refractive_index_at_long_wavelengths": 2.1, "electronic_permittivity": 4.43, "refractive_index_at_589_nm": 2.17, "abbe_number": 21, "onset_of_direct_absorption_at_1_per_μm_eV": 3.9, "onset_above_band_gap_eV": 0.17, "onset_of_direct_absorption_at_10_per_μm_eV": 4.15, "direct_absorption_at_589_nm_per_μm": 0, "efficiency_of_an_ideal_solar_cell_0.5_μm_thick_by_direct_absorption_percent": 0.1}, "ground_state": {"method": "r²SCAN", "program": "dft", "energy_above_hull_meV_per_atom": 15, "magnetic_order": "none"}, "notes_on_the_results": {"notes": ["Every transition is moved up by 1.58 eV, which makes the least direct gap 3.78 eV, as in HSE06. The band gap in HSE06 is 3.72 eV, and without phonons nothing is absorbed between the two.", "The transition across r²SCAN's least direct gap, at P, is forbidden or nearly so: its Kane energy 2|p|²/m is under 0.01 eV. The first transition at that point whose mean Kane energy is 1 eV or more lies 2.27 eV higher.", "Up to 11 eV, the mean ε₂, smoothed by 0.1 eV, has peaks of 3.8 at 4.6 eV, 5.0 at 6.9 eV, 4.8 at 7.9 eV and 2.5 at 9.5 eV.", "With an empty 5f shell, the real absorption can begin far under HSE06's gap. UO₃'s begins about 1 eV under it (Wei et al., Chem. Sci. 16, 6744, 2025), and uranyl salts absorb from 2.5 eV (Skrodzki et al., Sci. Rep. 8, 11629, 2018), though our HSE06 gives UO₂F₂ a gap of 5.0 eV. If p, d or f levels of Pb and uranium form a band edge, spin–orbit coupling mixes them, which can brighten a weak or forbidden transition, though not one that parity forbids. r²SCAN misplaces the f levels of uranium, so the transitions from or to them are unreliable.", "Spin–orbit coupling, which is left out, narrows the least direct gap by 0.74 eV, and may move the onsets by as much. A solar cell's efficiency could be far from this one."]}, "run_times": {"this_property": ["HSE06 single point with band energies, 2 runs (20 atoms, 3×3×3 k-mesh): 54 s (bands at 1 k-point) and 83 s (bands at 3 k-points) on 16 vCPUs (Intel Xeon).", "r²SCAN single point with independent-particle optics (20 atoms, 4×4×4 k-mesh, 189 bands, k·p interpolation between the k-points): 90 s on 4 vCPUs (Intel Xeon).", "r²SCAN single point with independent-particle optics (20 atoms, 4×4×4 k-mesh, 1 k-point for the optics, 67 empty bands): 36 s on 4 vCPUs (Intel Xeon).", "Together these used 45 vCPU-minutes."]}}